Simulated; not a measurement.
{"formula": "CaCuTi(PO4)3", "space_group": "R3c", "property": "band gap and magnetic moments under pressure", "method": {"name": "r²SCAN, from cells of slightly less and more volume with the shape and atoms relaxed, at 0 K", "program": "dft", "known_error": "In our tests of r²SCAN on nine mostly stiff crystals without moments, the gap's dE/d ln V was on average 1.0 eV from the measured one and its dE/dP 7 meV per GPa, though a soft crystal's error per GPa can be many times that, and those tests say nothing of a magnet's slopes."}, "notes": ["The remaining notes are on the crystal's structure and ground state.", "r²SCAN can choose the wrong magnetic order, or give one to a crystal that really has none."], "caution": "The crystal's structure or ground state is in some doubt; see the notes after the results.", "structure": {"cell": {"a": 8.509, "c": 21.642}, "sites": [["Ca", "6a", 0, 0, -0.0009], ["Cu", "6a", 0, 0, 0.1435], ["Ti", "6a", 0, 0, 0.3506], ["P", "18b", 0.0435, 0.3794, 0.4124], ["O", "18b", 0.0273, 0.209, 0.6866], ["O", "18b", 0.0306, 0.1913, 0.4121], ["O", "18b", 0.1537, 0.4734, 0.471], ["O", "18b", 0.1683, 0.4808, 0.7482]], "relaxed_in": "r²SCAN", "starting_structure": "a calculated one from the Materials Project"}, "values": {"gap_slope_with_pressure_meV_per_GPa": 33.2, "gap_slope_with_log_volume_eV": -4.39, "least_direct_gap_slope_with_log_volume_eV": -4.51, "log_moment_slope_with_log_volume": -0.3, "hydrostatic_bulk_modulus_GPa": 132}, "ground_state": {"method": "r²SCAN", "program": "dft", "energy_above_hull_meV_per_atom": 48, "band_gap_eV": 0.99, "magnetic_order": "antiferromagnetic"}, "notes_on_the_results": {"notes": ["With 2% less and more volume (steps of 0.02 in ln V), and the shape and atoms relaxed, in the same magnetic order, the pressure changes by +2.77 and −2.52 GPa, which is a bulk modulus of 132 GPa. Each 1% of volume changes a by 0.33% and c by 0.33%.", "The r²SCAN gap changes by +89 meV when squeezed and by −87 meV when stretched, so dE/d ln V is −4.39 eV and dE/dP is 33.2 meV per GPa.", "The least direct gap changes by +91 meV when squeezed and by −89 meV when stretched, so its dE/d ln V is −4.51 eV and its dE/dP is 34.1 meV per GPa.", "The integral of the spin density's size, which is 0.10 μB per atom, changes by +0.55% when squeezed and by −0.64% when stretched, so d ln m/d ln V is −0.30.", "The remaining notes are on the crystal's structure and ground state.", "Without a U, the gap in r²SCAN of a compound with moments on an open d shell can be several times too narrow."]}, "run_times": {"this_property": ["r²SCAN relaxation in a fixed cell, 5 runs (36 atoms, 108 k-points, spin-polarised): from 84 s (7 steps) to 4.3 min (6 steps) on 16 vCPUs, summing to 12 min.", "r²SCAN single point with band energies, 3 runs (36 atoms, 108 k-points, bands at 31 k-points, spin-polarised): 67 to 94 s each on 16 vCPUs (Intel Xeon), summing to 4.0 min.", "Together these used 4.3 vCPU-hours."]}}